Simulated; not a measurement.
{"formula": "Th4Si3S", "space_group": "I4/mmm", "property": "electric field gradients and quadrupole couplings", "method": {"name": "r²SCAN", "program": "dft", "known_error": "In our tests on 74 crystals, 83 quadrupole couplings of various elements lay typically 10% from the measured ones, and within 25% four times in five, though small ones can be far off."}, "notes": ["The gradients are for atoms at rest. Vzz is the tensor's principal value of largest size. A coupling is the size of eQVzz/h, for the isotope's tabulated quadrupole moment Q (Stone, IAEA, INDC(NDS)-0833, 2021). A site's number counts its element's sites in the structure's order.", "Spin–orbit coupling is left out, which can move the gradients at and beside Th. In our tests it moved some heavy elements' by next to nothing, and Bi's in Bi₂Se₃ by over half.", "We haven't compared a gradient at Th1 and Th2 with measurement, so the known error doesn't cover it."], "caution": "Some of these results are doubtful; see the notes after them.", "values": {"sites": {"Th1": {"Vzz_1e21_V_per_m2": 27.3, "asymmetry": 0.01, "isotope": "229Th", "quadrupole_coupling_size_MHz": 2056, "highest_NQR_line_MHz": 617}, "Th2": {"Vzz_1e21_V_per_m2": 14.7, "asymmetry": 0.0, "isotope": "229Th", "quadrupole_coupling_size_MHz": 1107, "highest_NQR_line_MHz": 332}, "Si1": {"Vzz_1e21_V_per_m2": -1.2, "asymmetry": 0.0}, "Si2": {"Vzz_1e21_V_per_m2": 0.21, "asymmetry": 0.0}, "S": {"Vzz_1e21_V_per_m2": -0.03}}}, "structure": {"cell": {"a": 5.976, "c": 11.985}, "sites": [["Th", "4c", 0, 0.5, 0], ["Th", "4e", 0, 0, 0.2484], ["Si", "2a", 0, 0, 0], ["Si", "4d", 0, 0.5, 0.25], ["S", "2b", 0, 0, 0.5]], "relaxed_in": "r²SCAN", "starting_structure": "a calculated one from the Alexandria database"}, "ground_state": {"method": "r²SCAN", "program": "dft", "energy_above_hull_meV_per_atom": 0, "magnetic_order": "none"}, "notes_on_the_results": {"notes": ["At S, a coarser mesh of k-points changes the gradient by 50%.", "By Löwdin's projections, S's p orbital along the axis of Vzz holds 1.54 electrons, and the two across it 1.53 each on average. These counts move charge from anions to cations, so they compare only between sites with like neighbours, and to about 0.03 electron. In our tests an imbalance of under 0.2 electron followed the gradient poorly.", "At Th1, Th2, Si1 and Si2, a coarser mesh of k-points may change the gradient by up to a quarter, or by 0.04 × 10²¹ V/m² where it is small.", "At S the asymmetry comes out as 0.00, with Vzz along c (towards a neighbouring Th), and 33S's coupling and highest NQR line as 0.05 and 0.025 MHz. Only Vzz is given as a value, and it shows only that the gradient is near zero, since in a metal so small a one may be mostly the k-mesh's noise."]}, "run_times": {"this_property": ["r²SCAN single point with electric field gradients (8 atoms, 2,025 k-points): 5 s on 16 vCPUs (AMD EPYC).", "r²SCAN single point with electric field gradients (8 atoms, 864 k-points): 10 s on 4 vCPUs (AMD EPYC).", "r²SCAN single point (8 atoms, 432 k-points): 9 s on 4 vCPUs (AMD EPYC).", "Together these used 2.6 vCPU-minutes."]}}